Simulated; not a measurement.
{"formula": "Zr4TaFe5", "space_group": "P4/mmm", "property": "relaxed structure and formation energy", "method": {"name": "r²SCAN", "program": "dft", "known_error": "On magnetic metals in our tests, it missed measured formation enthalpies by 0.08 eV per atom and volumes by 2% on average. Its competing phases and elements may have used any of our builds. Put on one zero, their energies agreed within 0.13 meV per atom in nine of ten, but about one magnetic run in fifty ended in another state."}, "notes": ["A learned potential took the relaxation's first steps, and DFT finished it. No distortion of lower symmetry was looked for, except any that an order of spins or orbitals brings, so the crystal may be unstable against one.", "The values with spin–orbit coupling rest on a further run, with no atom moved and the spins started along c. All the others leave it out.", "The hull is built from a list of measured and predicted phases of these elements, in the same method. Most of those were relaxed by a learned potential and then loosely by DFT, which in a few left the potential's cell as it was.", "In our tests the cohesive energies of 22 transition metals missed by 0.4 eV per atom on average, and a compound carries its elements' errors in proportion.", "The states at the Fermi level are averaged over about 0.1 eV.", "A label such as Zr1 counts that element's sites, in the structure's order.", "The formation energy is relative to ω-Zr (lower in r²SCAN than its usual form), bcc Ta and ferromagnetic bcc Fe.", "Our list of phases has no other structure of this formula, so none was compared.", "r²SCAN puts the magnetic metals Cr, Fe and Co too low in energy beside many of their compounds, so one that has been made can seem unstable, most of all where that element is among its competing phases. In our tests, the formation energies of CoSb, Co₂P, Zr₂Co, HfCo₂, FeGe, FeSi and Cr₃Si lay about 0.1 to 0.2 eV per atom above measured ones, but those of Pt's alloys with Cr or Fe (CrPt₃, FePt, FePt₃ and Fe₃Pt) lay about as far below.", "r²SCAN can give a metal moments that are too large, or that the real one lacks, and can choose the wrong order."], "caution": "Some of these results are doubtful; see the notes after them.", "structure": {"cell": {"a": 3.14, "c": 15.961}, "sites": [["Zr", "2g", 0, 0, 0.1978], ["Zr", "2g", 0, 0, 0.3991], ["Ta", "1a", 0, 0, 0], ["Fe", "1d", 0.5, 0.5, 0.5], ["Fe", "2h", 0.5, 0.5, 0.091], ["Fe", "2h", 0.5, 0.5, 0.2969]], "relaxed_in": "r²SCAN", "before_relaxation": {"source": "a guess, made by putting other elements into a known structure and scaling its cell", "space_group": "P4/mmm", "cell": {"a": 3.135, "c": 15.626}, "sites": [["Zr", "2g", 0, 0, 0.1981], ["Zr", "2g", 0, 0, 0.3992], ["Ta", "1a", 0, 0, 0], ["Fe", "1d", 0.5, 0.5, 0.5], ["Fe", "2h", 0.5, 0.5, 0.0958], ["Fe", "2h", 0.5, 0.5, 0.2982]]}}, "values": {"formation_energy_eV_per_atom": -0.031, "energy_above_hull_meV_per_atom": 120, "cohesive_energy_eV_per_atom": 5.44, "band_gap_eV": 0.0, "states_at_fermi_level_per_eV_per_atom": 0.47, "unenhanced_sommerfeld_coefficient_mJ_per_K2_per_mol_of_atoms": 1.11, "density_g_per_cm3": 8.7, "volume_Å3_per_atom": 15.74, "magnetic_order": "antiferromagnetic", "kind_of_order_is_decided_in_this_method": true, "net_moment_μB_per_formula_unit": 0.0, "formation_energy_with_spin_orbit_eV_per_atom": -0.035, "band_gap_with_spin_orbit_eV": 0.0, "states_at_fermi_level_with_spin_orbit_per_eV_per_atom": 0.47, "dimensions_of_bonding": 3, "is_polar": false, "nearest_neighbours_Å": {"Ta–Fe": 2.65, "Zr–Fe": 2.73}, "neighbours": {"Zr1": "8 Fe (4 at 2.73 and 4 at 2.80 Å), 5 Zr (4 at 3.14 and 1 at 3.21 Å) and 1 Ta at 3.16 Å", "Zr2": "8 Fe (4 at 2.74 and 4 at 2.76 Å) and 6 Zr (4 at 3.14, 1 at 3.21 and 1 at 3.22 Å)", "Ta": "8 Fe at 2.65 Å, 4 Ta at 3.14 Å and 2 Zr at 3.16 Å", "Fe1": "8 Zr at 2.74 Å and 4 Fe at 3.14 Å", "Fe2": "4 Ta at 2.65 Å, 4 Zr at 2.80 Å and 5 Fe (1 at 2.90 and 4 at 3.14 Å)", "Fe3": "8 Zr (4 at 2.73 and 4 at 2.76 Å) and 4 Fe at 3.14 Å"}, "lowest_mixture_of_other_formulas": [{"formula": "ZrFe2", "space_group": "Fd-3m", "share_of_atoms": 0.75, "formation_energy_eV_per_atom": -0.199, "structure_is_from": "the Materials Project"}, {"formula": "Zr", "share_of_atoms": 0.15}, {"formula": "Ta", "space_group": "P-42_1m", "share_of_atoms": 0.1, "formation_energy_eV_per_atom": -0.01, "lies_below_the_elements_reference": true, "structure_is_from": "the Materials Project"}], "energy_above_that_mixture_meV_per_atom": 120}, "notes_on_the_results": {"notes": ["In its magnetic order, a distortion strains the crystal by up to 1.0%, which is averaged out in the structure that is given."]}, "run_times": {"relaxation_and_ground_state": ["The learned potential PET-OMat, first guess at the structure, which DFT may not use (10 atoms): 11 s on 4 vCPUs (AMD EPYC).", "r²SCAN single point, 3 runs (10 atoms, spin-polarised): from 33 s (50 k-points) to 69 s (288 k-points, light settings) on 4 vCPUs (AMD EPYC), summing to 2.7 min.", "r²SCAN single point (20 atoms, 144 k-points, spin-polarised, light settings): 23 s on 16 vCPUs (AMD EPYC).", "r²SCAN relaxation, 9 runs (spin-polarised): from 11 s (10 atoms, 512 k-points, 4 steps) to 68 s (20 atoms, 256 k-points, 4 steps) on 16 vCPUs (AMD EPYC), summing to 5.3 min.", "r²SCAN single point, 16 runs (10 atoms): from 13 s (288 k-points, light settings) to 65 s (512 k-points, spin-polarised) on 4 vCPUs (AMD EPYC), summing to 8.3 min.", "r²SCAN single point, 23 runs (20 atoms, spin-polarised): from 8 s (144 k-points, light settings) to 58 s (256 k-points) on 16 vCPUs (AMD EPYC), summing to 9.3 min.", "r²SCAN single point with band energies (20 atoms, 256 k-points, bands at 158 k-points, spin-polarised): 98 s on 16 vCPUs (AMD EPYC).", "r²SCAN single point with density of states (20 atoms, 72 k-points, 576-point k-mesh for the density of states, spin-polarised): 47 s on 16 vCPUs (AMD EPYC).", "r²SCAN+SOC single point with density of states (20 atoms, 72 k-points, 576-point k-mesh for the density of states): 5.2 min on 16 vCPUs (AMD EPYC).", "Together these used 6.8 vCPU-hours."]}}